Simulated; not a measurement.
{"formula": "YAlSi", "space_group": "P-6m2", "property": "relaxed structure and formation energy", "method": {"name": "r²SCAN", "program": "dft", "known_error": "On alloys and other crystals with few anions or none in our tests, it missed measured formation enthalpies by 0.05 eV per atom and volumes by 1.5% on average. Its competing phases and elements may have used any of our builds. Put on one zero, their energies agreed within 0.13 meV per atom in nine of ten, but about one magnetic run in fifty ended in another state."}, "notes": ["A learned potential took the relaxation's first steps, and DFT finished it. No distortion of lower symmetry was looked for, except any that an order of spins or orbitals brings, so the crystal may be unstable against one.", "The hull is built from a list of measured and predicted phases of these elements, in the same method. Most of those were relaxed by a learned potential and then loosely by DFT, which in a few left the potential's cell as it was.", "In our tests the cohesive energies of 22 transition metals missed by 0.4 eV per atom on average, and a compound carries its elements' errors in proportion.", "The states at the Fermi level are averaged over about 0.1 eV.", "The formation energy is relative to hcp Y (ferromagnetic in r²SCAN, unlike the real metal; the moments lower that metal by about 40 meV per Y atom), fcc Al and diamond Si."], "values": {"formation_energy_eV_per_atom": -0.66, "energy_above_hull_meV_per_atom": 7, "cohesive_energy_eV_per_atom": 4.79, "band_gap_eV": 0.0, "states_at_fermi_level_per_eV_per_atom": 0.12, "unenhanced_sommerfeld_coefficient_mJ_per_K2_per_mol_of_atoms": 0.29, "density_g_per_cm3": 3.97, "volume_Å3_per_atom": 20.08, "magnetic_order": "none", "dimensions_of_bonding": 3, "is_polar": false, "nearest_neighbours_Å": {"Al–Si": 2.4, "Y–Al": 3.13}, "neighbours": {"Y": "6 Al at 3.13 Å and 6 Si at 3.13 Å", "Al": "3 Si at 2.40 Å and 6 Y at 3.13 Å", "Si": "3 Al at 2.40 Å and 6 Y at 3.13 Å"}, "lowest_mixture_of_other_formulas": [{"formula": "Y2Al3Si2", "space_group": "C2/m", "share_of_atoms": 0.583, "formation_energy_eV_per_atom": -0.575, "structure_is_from": "the Materials Project"}, {"formula": "Y2AlSi2", "space_group": "Immm", "share_of_atoms": 0.417, "formation_energy_eV_per_atom": -0.774, "structure_is_from": "the Materials Project"}], "energy_above_that_mixture_meV_per_atom": -2}, "measured": ["Measured on YAlSi (Cmcm): volume 19.57 Å³/atom (diffraction)."], "structure": {"cell": {"a": 4.166, "c": 4.009}, "sites": [["Y", "1a", 0, 0, 0], ["Al", "1d", "1/3", "2/3", 0.5], ["Si", "1f", "2/3", "1/3", 0.5]], "relaxed_in": "r²SCAN", "before_relaxation": {"source": "a calculated one from the Alexandria database", "space_group": "P-6m2", "cell": {"a": 4.185, "c": 3.979}, "sites": [["Y", "1a", 0, 0, 0], ["Al", "1d", "1/3", "2/3", 0.5], ["Si", "1f", "2/3", "1/3", 0.5]]}}, "notes_on_the_results": {"notes": ["The crystal lies 7 meV per atom above another structure of this formula, a measured one (COD 1533018) in space group Cmcm. That structure has a formation energy of −0.667 eV per atom and 19.6 Å³ per atom, and is listed with 6 atoms in its primitive cell. On its own mesh of k-points, that structure's gap is zero in r²SCAN.", "No lower state came from starting with parallel spins.", "Its electrons could fill whole bands, but these overlap the next by at least 0.84 eV."]}, "run_times": {"relaxation_and_ground_state": ["The learned potential PET-MAD, first guess at the structure, which DFT may not use (3 atoms): 9 s on 4 vCPUs (Intel Xeon).", "r²SCAN single point, 4 runs (3 atoms): from 5 s (9×9×9 k-mesh, light settings) to 8 s (9×9×9 k-mesh, spin-polarised, light settings) on 4 vCPUs (Intel Xeon), summing to 25 s.", "r²SCAN relaxation (3 atoms, 9×9×9 k-mesh, 5 steps): 10 s on 4 vCPUs (Intel Xeon).", "r²SCAN relaxation (3 atoms, 4,352 k-points, 5 steps): 5 s on 16 vCPUs (AMD EPYC).", "r²SCAN single point with band energies (3 atoms, 10×10×10 k-mesh, bands at 278 k-points): 11 s on 4 vCPUs (Intel Xeon).", "Together these used 5.0 vCPU-minutes."]}}